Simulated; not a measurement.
{"formula": "Ca2(CO3)F2", "space_group": "Pbcn", "property": "lattice thermal conductivity", "of": {"temperature_K": 300}, "method": {"name": "the phonons' Boltzmann equation with three-phonon, four-phonon and isotope scattering, and wave-like tunnelling between branches, on forces from r²SCAN", "program": "The DFT code, phono3py 4.13 and FourPhonon 1.3, with our own scripts for the force constants", "known_error": "In our tests near 300 K, some in PBEsol, crystals that were too anharmonic for this method or had imaginary modes came out at 0.3 to 4 times the measured value."}, "notes": ["An element's sites are numbered in the order in which the structure lists them.", "Wavevectors q are in the reciprocal axes of the conventional cell.", "The remaining notes are on the crystal's structure and ground state.", "The gap in r²SCAN is typically 20 to 30% too narrow, by our tests."], "caution": "Some of these results are doubtful; see the notes after them.", "structure": {"cell": {"a": 7.618, "b": 7.537, "c": 6.494}, "sites": [["Ca", "8d", 0.1759, 0.1613, 0.0344], ["C", "4c", 0, 0.5281, 0.25], ["O", "4c", 0, 0.6998, 0.25], ["O", "8d", 0.1329, 0.4446, 0.1785], ["F", "8d", 0.1199, 0.1211, 0.3979]], "relaxed_in": "r²SCAN", "starting_structure": "a measured one from the Crystallography Open Database"}, "values": {"conductivity_W_per_m_K": null}, "ground_state": {"method": "r²SCAN", "program": "dft", "energy_above_hull_meV_per_atom": 10, "magnetic_order": "none"}, "notes_on_the_results": {"notes": ["The conductivity isn't settled, since the calculation gives its phonons a mean width of 12.3% of their frequencies, which is too wide for the method, whose limit is 8%. That width may be the method's error, since the crystal has stiff bonds, with phonons up to 1563 cm⁻¹, and where such bonds swing, as in a molecular ion, this method can overstate four-phonon scattering. Without four-phonon scattering, whose calculated rates are unsure once they are so high, the mean width would be 6.5%. The fitted force constants give no imaginary phonon.", "The solution itself came to 1.22 W/(m K), as a mean over directions. That and the figures below may be far off, and count as no values. In our tests, crystals that were too anharmonic mostly came out at 0.4 to 0.9 times their measured conductivities, but CuI at 4 times. The force constants were fitted to the forces in 46 randomly displaced supercells, with Born charges found by perturbation theory with r²SCAN.", "By direction, the solution came to 1.30 W/(m K) along a, 1.37 along b and 1.00 along c.", "The heat capacity is 2.59 MJ/(m³ K). In displacements as large as classical thermal motion's, the cubic forces are 14% of the harmonic ones. The strongest bonds set that figure, which says little of a loosely held atom. Over all the modes, most of which carry little heat, the phonons' widths are on average 12.3% of their frequencies, and would be 6.5% without four-phonon scattering. Four-phonon collisions make 32% of the scattering of those that carry the heat.", "Half of the heat is carried by phonons below 85 cm⁻¹, and nine tenths below 312, in a spectrum that reaches 1563 and whose widest gap runs from 1100 to 1418. Half is carried by free paths of over 0.85 nm, in modes that hold 2.1% of the heat capacity. Half is carried by phonons that are faster than 2.3 km/s, and half by those that live longer than 0.42 ps. These medians follow whichever modes still carry the heat, so more scattering can raise them.", "By frequency, in steps of 50 cm⁻¹ from zero, the shares of the heat are 32, 20, 11, 10, 8, 7, 4 and 3%, with 4% above 400. By branch, counted from the lowest at each wavevector, the first 6 carry 15, 21, 6, 2, 7 and 1%, and the other 90 together 48%.", "These are the 8 modes with the largest shares of the heat on this mesh of 175 wavevectors, each with its number of equivalent wavevectors, its frequency, speed and lifetime, and their joint share: branch 2 at q = (1/5, 0, 0), ×2, 34 cm⁻¹, 3.8 km/s, 6.1 ps, 5.3%; branch 5 at q = (0, 1/5, 0), ×2, 63 cm⁻¹, 6.8 km/s, 1.6 ps, 4.7%; branch 2 at q = (0, 0, 1/7), ×2, 29 cm⁻¹, 3.9 km/s, 5.5 ps, 3.9%; branch 1 at q = (1/5, 0, 0), ×2, 28 cm⁻¹, 3.2 km/s, 4.3 ps, 2.7%; branch 1 at q = (1/5, 0, 1/7), ×4, 34 cm⁻¹, 3.1 km/s, 2.8 ps, 2.6%; branch 2 at q = (1/5, 0, 1/7), ×4, 39 cm⁻¹, 3.2 km/s, 2.2 ps, 2.3%; branch 2 at q = (0, 1/5, 0), ×2, 31 cm⁻¹, 3.0 km/s, 3.8 ps, 2.1%; branch 3 at q = (0, 0, 1/7), ×2, 36 cm⁻¹, 4.7 km/s, 1.9 ps, 2.0%. The modes nearest Γ also stand for the longer waves that the mesh misses, so their shares, and those of the lowest frequencies, depend on the mesh. The four-phonon rates are sampled at random, so the lifetime and share of a mode that is scattered mostly that way can be far off.", "It would be 25% higher without four-phonon scattering, 1% higher with one isotope of each element, and the same by relaxation times, which treat every collision as resisting the flow. Tunnelling between modes gives 67% of it, or 0.82 W/(m K), which is left out of the shares of the heat above. Our own correction for the longest sound waves, which phono3py's mesh samples poorly, gives 5% of the conductivity. In grains of 100 nm, whose walls scatter every phonon, it is 1.20 W/(m K), or 98% as much. Of the heat in those grains, tunnelling aside, half is carried below 99 cm⁻¹ and nine tenths below 322, and the lowest three branches carry 40%. With the bulk crystal's tunnelling, the conductivity within such a grain is 1.27 W/(m K) along a, 1.35 along b and 0.98 along c. Tunnelling isn't calculated again for the mean values without four-phonon scattering, with one isotope of each element and in grains, but is held at 0.82 W/(m K).", "By the fitted force constants, the lowest optical mode at Γ is 48 cm⁻¹, with 63% of its kinetic energy on O (46% on O2 and 16% on O1) and 21% on F; and the lowest mode of the waves that double the cell, at q = (0, 1/2, 0), is 33 cm⁻¹, with 54% of its kinetic energy on O (27% on O2 and 27% on O1), 22% on F and 19% on Ca. Under 40 cm⁻¹ the fit can be off by tens of cm⁻¹, and can hide a weak instability.", "At 300 K its phonons are strongly damped. Heat then also shifts their frequencies, which is left out, and can change the value by a third or more. The widths and the four-phonon share may be too high, and the conductivity too low, since the crystal has stiff bonds, with phonons up to 1563 cm⁻¹, and where such bonds swing, as in a molecular ion, this method can overstate four-phonon scattering.", "In its harmonic spectrum, by frozen waves, a mode at Γ or on the zone's boundary is too soft, beside the calculation's noise, to be sure of its frequency or that it's real."]}, "run_times": {"this_property": ["Drawing of randomly displaced supercells: 4 s on 4 vCPUs (AMD EPYC).", "r²SCAN single point, 50 runs: from 11 s (96 atoms, 4 k-points) to 53 s (160 atoms, 2×2×2 k-mesh) on 16 vCPUs (AMD EPYC), summing to 17 min.", "r²SCAN DFPT permittivity and Born charges with their ground state (32 atoms, 36 k-points, further k-points of its own for the field's response): 16 s on 16 vCPUs (AMD EPYC).", "phono3py and FourPhonon, phonon Boltzmann transport with three-phonon scattering and randomly sampled four-phonon processes, after a fit of force constants to given forces (32 atoms, 175 three-phonon q-points): 5.1 min on 16 vCPUs (Intel Xeon).", "Together these used 6.1 vCPU-hours."]}}